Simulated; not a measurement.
{"formula": "CrPd2Pt8", "space_group": "C2/m", "property": "relaxed structure and formation energy", "method": {"name": "r²SCAN", "program": "dft", "known_error": "On magnetic metals in our tests, it missed measured formation enthalpies by 0.08 eV per atom and volumes by 2% on average. Its competing phases and elements may have used any of our builds. Put on one zero, their energies agreed within 0.13 meV per atom in nine of ten, but about one magnetic run in fifty ended in another state."}, "notes": ["A learned potential took the relaxation's first steps, and DFT finished it. No distortion of lower symmetry was looked for, except any that an order of spins or orbitals brings, so the crystal may be unstable against one.", "The values with spin–orbit coupling rest on a further run, with no atom moved and the spins started along c. All the others leave it out.", "The hull is built from a list of measured and predicted phases of these elements, in the same method. Most of those were relaxed by a learned potential and then loosely by DFT, which in a few left the potential's cell as it was.", "In our tests the cohesive energies of 22 transition metals missed by 0.4 eV per atom on average, and a compound carries its elements' errors in proportion.", "The states at the Fermi level are averaged over about 0.1 eV.", "A label such as Pt1 counts that element's sites, in the structure's order.", "The formation energy is relative to antiferromagnetic bcc Cr, fcc Pd (ferromagnetic in r²SCAN, unlike the real metal; the moments lower that metal by about 10 meV per Pd atom) and fcc Pt.", "Our list of phases has no other structure of this formula, so none was compared.", "r²SCAN puts the magnetic metals Cr, Fe and Co too low in energy beside many of their compounds, so one that has been made can seem unstable, most of all where that element is among its competing phases. In our tests, the formation energies of CoSb, Co₂P, Zr₂Co, HfCo₂, FeGe, FeSi and Cr₃Si lay about 0.1 to 0.2 eV per atom above measured ones, but those of Pt's alloys with Cr or Fe (CrPt₃, FePt, FePt₃ and Fe₃Pt) lay about as far below.", "r²SCAN can give a metal moments that are too large, or that the real one lacks, and can choose the wrong order."], "structure": {"cell": {"a": 14.177, "b": 3.893, "c": 6.222, "beta": 105.56}, "sites": [["Cr", "2a", 0, 0, 0], ["Pd", "4i", 0.2752, 0, 0.3671], ["Pt", "4i", 0.0892, 0, 0.4378], ["Pt", "4i", 0.1801, 0, 0.9107], ["Pt", "4i", 0.368, 0, 0.8277], ["Pt", "4i", 0.4541, 0, 0.2745]], "relaxed_in": "r²SCAN", "before_relaxation": {"source": "a calculated one from the Alexandria database", "space_group": "C2/m", "cell": {"a": 14.248, "b": 3.927, "c": 6.256, "beta": 105.43}, "sites": [["Cr", "2a", 0, 0, 0], ["Pd", "4i", 0.2749, 0, 0.3665], ["Pt", "4i", 0.0891, 0, 0.4393], ["Pt", "4i", 0.1794, 0, 0.9105], ["Pt", "4i", 0.3679, 0, 0.8276], ["Pt", "4i", 0.4548, 0, 0.272]]}}, "values": {"formation_energy_eV_per_atom": -0.147, "energy_above_hull_meV_per_atom": 9, "cohesive_energy_eV_per_atom": 5.34, "band_gap_eV": 0.0, "states_at_fermi_level_per_eV_per_atom": 1.32, "unenhanced_sommerfeld_coefficient_mJ_per_K2_per_mol_of_atoms": 3.1, "density_g_per_cm3": 18.33, "volume_Å3_per_atom": 15.04, "magnetic_order": "antiferromagnetic", "kind_of_order_is_decided_in_this_method": true, "net_moment_μB_per_formula_unit": 0.0, "formation_energy_with_spin_orbit_eV_per_atom": -0.142, "band_gap_with_spin_orbit_eV": 0.0, "states_at_fermi_level_with_spin_orbit_per_eV_per_atom": 1.28, "dimensions_of_bonding": 3, "is_polar": false, "nearest_neighbours_Å": {"Cr–Pt": 2.68, "Pt–Pt": 2.72, "Pd–Pt": 2.75}, "neighbours": {"Cr": "12 Pt at 2.68 to 2.78 Å [cuboctahedron]", "Pd": "10 Pt at 2.75 to 2.84 Å and 2 Pd at 2.77 Å [cuboctahedron]", "Pt1": "1 Cr at 2.68 Å, 8 Pt at 2.72 to 2.88 Å and 3 Pd (2 at 2.78 and 1 at 2.79 Å) [cuboctahedron]", "Pt2": "8 Pt at 2.74 to 2.88 Å, 1 Cr at 2.76 Å and 3 Pd (2 at 2.79 and 1 at 2.80 Å) [cuboctahedron]", "Pt3": "2 Cr at 2.71 Å, 7 Pt at 2.72 to 2.85 Å and 3 Pd (1 at 2.81 and 2 at 2.84 Å) [cuboctahedron]", "Pt4": "9 Pt at 2.72 to 2.82 Å, 1 Pd at 2.75 Å and 2 Cr at 2.78 Å [cuboctahedron]"}, "shortest_distances_of_other_pairs_Å": {"Cr–Cr": 3.89, "Cr–Pd": 3.96}, "lowest_mixture_of_other_formulas": [{"formula": "CrPdPt6", "space_group": "P4/mmm", "share_of_atoms": 0.727, "formation_energy_eV_per_atom": -0.202, "structure_is_from": "Alexandria"}, {"formula": "Pd3Pt5", "space_group": "R-3m", "share_of_atoms": 0.182, "formation_energy_eV_per_atom": -0.036, "structure_is_from": "Alexandria"}, {"formula": "PdPt3", "space_group": "Cmmm", "share_of_atoms": 0.091, "formation_energy_eV_per_atom": -0.03, "structure_is_from": "Alexandria"}], "energy_above_that_mixture_meV_per_atom": 9}, "run_times": {"relaxation_and_ground_state": ["The learned potential PET-OMat, first guess at the structure, which DFT may not use (11 atoms): 9 s on 4 vCPUs (AMD EPYC).", "r²SCAN single point (11 atoms, 72 k-points, spin-polarised): 21 s on 4 vCPUs (AMD EPYC).", "r²SCAN single point, 13 runs: from 7 s (11 atoms, 288 k-points, spin-polarised, light settings) to 56 s (22 atoms, 192 k-points, spin-polarised, light settings) on 16 vCPUs (AMD EPYC), summing to 6.3 min.", "r²SCAN relaxation, 2 runs (11 atoms, spin-polarised): 13 s (225 k-points, 5 steps) and 39 s (600 k-points, 4 steps) on 16 vCPUs (AMD EPYC).", "r²SCAN single point with band energies (22 atoms, 300 k-points, bands at 232 k-points, spin-polarised): 2.0 min on 16 vCPUs (AMD EPYC).", "r²SCAN single point with density of states (22 atoms, 81 k-points, 648-point k-mesh for the density of states, spin-polarised): 69 s on 16 vCPUs (AMD EPYC).", "r²SCAN+SOC single point with density of states (22 atoms, 81 k-points, 648-point k-mesh for the density of states): 4.0 min on 16 vCPUs (AMD EPYC).", "Together these used 3.8 vCPU-hours."]}}